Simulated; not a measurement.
{"formula": "Sr2Cu3O5", "space_group": "Immm", "property": "electric field gradients and quadrupole couplings", "method": {"name": "r²SCAN", "program": "dft", "known_error": "In our tests on 74 crystals, none a known magnet or with a U, 83 quadrupole couplings lay typically 10% from the measured ones, but small ones can be far off, and in four salts with nearly degenerate d orbitals Fe's Mössbauer splittings were mostly 1.6 to 3 times too large."}, "notes": ["The gradients are for atoms at rest. Vzz is the tensor's principal value of largest size. A coupling is the size of eQVzz/h, for the isotope's tabulated quadrupole moment Q (Stone, IAEA, INDC(NDS)-0833, 2021). A site's number counts its element's sites in the structure's order.", "The gradients are those of the magnetic state, whose order, uneven filling of the orbitals or slight distortion can give a site a gradient or an asymmetry that the structure's symmetry forbids. Where it makes a site's atoms differ, the largest is given. An NQR line leaves out the hyperfine field of that order, which would split it.", "The remaining notes are on the crystal's structure and ground state.", "A real form can lie above another if it is made at high pressure or temperature. DFT can also misrank two forms, as r²SCAN puts rutile above anatase, and hcp Co above bcc.", "r²SCAN can choose the wrong magnetic order, or give one to a crystal that really has none."], "caution": "Some of these results are doubtful; see the notes after them.", "structure": {"cell": {"a": 3.409, "b": 3.902, "c": 18.587}, "sites": [["Sr", "4i", 0, 0, 0.3941], ["Cu", "2a", 0, 0, 0], ["Cu", "4i", 0, 0, 0.2112], ["O", "2d", 0.5, 0, 0.5], ["O", "4i", 0, 0, 0.1039], ["O", "4j", 0.5, 0, 0.2823]], "relaxed_in": "r²SCAN", "starting_structure": "a calculated one from the Materials Project"}, "values": {"sites": {"Sr": {"Vzz_1e21_V_per_m2": -4.67, "asymmetry": 0.97, "isotope": "87Sr", "quadrupole_coupling_size_MHz": 34.5, "highest_NQR_line_MHz": 5.28}, "Cu1": {"Vzz_1e21_V_per_m2": 1.12, "asymmetry": 0.82, "Vzz_axis": "along b (towards a neighbouring O)", "isotope": "63Cu", "quadrupole_coupling_size_MHz": 5.98, "highest_NQR_line_MHz": 3.3}, "Cu2": {"Vzz_1e21_V_per_m2": 14.2, "asymmetry": 0.58, "Vzz_axis": "along b (towards a neighbouring O)", "isotope": "63Cu", "quadrupole_coupling_size_MHz": 75.6, "highest_NQR_line_MHz": 39.9}, "O1": {"Vzz_1e21_V_per_m2": 12.8, "asymmetry": 0.46, "isotope": "17O", "quadrupole_coupling_size_MHz": 7.94, "highest_NQR_line_MHz": 2.29}, "O2": {"Vzz_1e21_V_per_m2": 12.4, "asymmetry": 0.36, "isotope": "17O", "quadrupole_coupling_size_MHz": 7.68, "highest_NQR_line_MHz": 2.25}, "O3": {"Vzz_1e21_V_per_m2": 7.32, "asymmetry": 0.44, "isotope": "17O", "quadrupole_coupling_size_MHz": 4.53, "highest_NQR_line_MHz": 1.31}}}, "ground_state": {"method": "r²SCAN", "program": "dft", "energy_above_hull_meV_per_atom": 46, "magnetic_order": "antiferromagnetic"}, "notes_on_the_results": {"notes": ["By Löwdin's projections, Cu1's d orbitals hold 9.34 electrons, and dxy + dx²−y² − (dxz + dyz)/2 − dz² is +0.21, with z along the axis of Vzz; Cu2's d orbitals hold 9.35 electrons, and dxy + dx²−y² − (dxz + dyz)/2 − dz² is +0.49, with z along the axis of Vzz. These counts move charge from anions to cations, so they compare only between sites with like neighbours, and to about 0.03 electron. A positive imbalance makes Vzz more positive, but uneven p orbitals, which aren't counted, often outweigh it.", "Where the asymmetry is near 1, Vzz's sign and axis say little.", "The remaining notes are on the crystal's structure and ground state.", "Another structure of this formula, one from the Materials Project in space group Cmmm, lies 38 meV per atom below the crystal.", "Without a U, the gap in r²SCAN of a compound with moments on an open d shell can be several times too narrow."]}, "run_times": {"this_property": ["r²SCAN single point with electric field gradients (20 atoms, 162 k-points, spin-polarised): 16 s on 16 vCPUs (AMD EPYC).", "r²SCAN single point (20 atoms, 162 k-points, spin-polarised): 39 s on 16 vCPUs (Intel Xeon).", "Together these used 15 vCPU-minutes."]}}